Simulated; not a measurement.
{"formula": "Ba2CaSb2", "space_group": "P2_1/c", "property": "orbital make-up of the electronic states", "method": {"name": "r²SCAN+rVV10, with Löwdin's projections of the states", "program": "our DFT code", "known_error": "In our tests on 61 crystals, our DFT code and VASP agreed within 0.05 eV on a centre and 1 point on a share nine times in ten, but another choice of orbitals often changes a share by 10 to 60% of itself, and typically moves a centre by 0.1 eV, or by 0.3 for an early metal's d and 0.7 for a metal's p."}, "notes": ["Our DFT code projects the states on free atoms' orbitals, made orthogonal by Löwdin's method, and our own script averages over energy, so counts and shares are approximate.", "A shell's centre is the mean energy of the middle 80% of its filled states, over all its element's atoms, and its marks are the means around their 10% and 90% points. Its count includes its share of the bonds, so a formally empty shell has one too.", "Energies are from the valence-band top, and states are counted down to −17 eV. A shell may have gaps between its marks, so its centre is a mean and needn't be a level. Weight in a distant band can pull a mark far out, and the centre too.", "The shares of the highest filled and the lowest empty state are means over any states that are degenerate with them. Those within 0.3 eV can differ, since a flatter band nearby can outweigh that state.", "The rest of the states lies in shells that aren't named, such as most elements' outer s, or in no orbital, as between the atoms. Most metals' empty p shells aren't projected on, so their neighbours' counts and shares take in part of that weight.", "The empty d shells of Ba and Ca are projected on for the shares, and not for the counts.", "The d shells of Ba and Ca are wide enough to take in part of the neighbours' states, so their weight in the filled states can be too high.", "These states are calculated without spin–orbit coupling, which would split Ba 5p and Sb 5p.", "The remaining notes are on the crystal's structure and ground state.", "The gap in r²SCAN+rVV10 is typically 20 to 30% too narrow, by our tests."], "structure": {"cell": {"a": 10.705, "b": 8.904, "c": 8.727, "beta": 96.34}, "sites": [["Ba", "4e", 0.0776, 0.2302, 0.0259], ["Ba", "4e", 0.3302, 0.6836, 0.9704], ["Ca", "4e", 0.3755, 0.0986, 0.8452], ["Sb", "4e", 0.128, 0.5638, 0.2428], ["Sb", "4e", 0.3932, 0.0912, 0.205]], "relaxed_in": "r²SCAN+rVV10", "starting_structure": "a calculated one from the Alexandria database"}, "values": {"filled_shells": {"Ba 5p": {"electrons_per_atom": 6.0, "centre_eV": -13.3, "lower_mark_eV": -13.5, "upper_mark_eV": -13.1}, "Sb 5s": {"electrons_per_atom": 1.8, "centre_eV": -7.64, "lower_mark_eV": -8.0, "upper_mark_eV": -7.4}, "Sb 5p": {"electrons_per_atom": 5.0, "centre_eV": -0.76, "lower_mark_eV": -1.7, "upper_mark_eV": -0.2}}, "shares_within_0.3_eV_of_the_valence_band_top_percent": {"Sb 5p": 74, "Ba 5d": 15, "Ca 3d": 8, "the rest": 4}, "shares_within_0.3_eV_of_the_conduction_band_bottom_percent": {"Ba 5d": 72, "Ca 3d": 17, "Sb 5p": 3, "the rest": 8}, "shares_of_the_highest_filled_state_percent": {"Sb 5p": 79, "Ba 5d": 13, "Ca 3d": 3, "Sb 5s": 1, "the rest": 4}, "shares_of_the_lowest_empty_state_percent": {"Ba 5d": 76, "Ca 3d": 14, "Sb 5p": 2, "the rest": 8}}, "ground_state": {"method": "r²SCAN+rVV10", "program": "our DFT code", "energy_above_hull_meV_per_atom": 14, "magnetic_order": "none"}, "notes_on_the_results": {"notes": ["The highest energy at which Ba 5p holds most of the states is −13.02 eV, and the next band begins 4.80 eV above that."]}, "run_times": {"this_property": ["Our DFT code, r²SCAN+rVV10 single point with density of states, 2 runs (20 atoms, 3×3×3 k-mesh, 294-point k-mesh for the density of states): 97 s to 1.8 min each on 16 vCPUs (AMD EPYC).", "Of these, the runs added for the analysis of the shells (methods run: r²SCAN+rVV10) used 28 vCPU-minutes.", "Of these, the runs added for the analysis of the band edges (methods run: r²SCAN+rVV10) used 26 vCPU-minutes.", "A calculation may also rest on runs that weren't added for it."]}}